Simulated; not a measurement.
{"formula": "Rb2KTiCl6", "space_group": "Immm", "property": "band gap", "method": {"name": "HSE06, without phonons or spin–orbit coupling", "program": "dft", "known_error": "In our tests on 44 magnetic insulators of 3d metals, HSE06 missed the measured gap, mostly an edge of absorption, by 0.7 eV on average, and was usually too wide."}, "notes": ["Excitations within a partly filled d shell can absorb light far below this gap.", "Coordinates of k are in the reciprocal axes of the conventional cell.", "The remaining notes are on the crystal's structure and ground state.", "r²SCAN+U+rVV10 can choose the wrong magnetic order, or give one to a crystal that really has none.", "A U can give moments to a compound with one d electron that really has none, as it does the metal SrVO₃, and VO₂, whose ions really pair.", "With a U, an order of the d orbitals can distort a crystal far more than it really does."], "caution": "The crystal's structure or ground state is in some doubt; see the notes after the results.", "values": {"band_gap_eV": 2.62, "gap_type": "direct", "valence_top_at": "zone-boundary point k = (0, 0, 1)", "conduction_bottom_at": "zone-boundary point k = (0, 0, 1)", "least_direct_gap_eV": 2.62, "sizes_of_the_largest_moments_within_atomic_spheres_μB": {"Ti": 0.82}}, "structure": {"cell": {"a": 7.402, "b": 7.594, "c": 10.661}, "sites": [["Rb", "4i", 0, 0, 0.2551], ["K", "2b", 0, 0.5, 0.5], ["Ti", "2d", 0.5, 0, 0.5], ["Cl", "4j", 0.5, 0, 0.2713], ["Cl", "8n", 0.2291, 0.2738, 0]], "relaxed_in": "r²SCAN+U+rVV10 (U = 1.4 eV on Ti)", "starting_structure": "a calculated one from the Alexandria database"}, "ground_state": {"method": "r²SCAN+U+rVV10", "program": "dft", "energy_above_hull_meV_per_atom": 21, "band_gap_eV": 1.64, "magnetic_order": "ferromagnetic", "kind_of_order_is_decided_in_this_method": false}, "notes_on_the_results": {"notes": ["Both edges belong to the majority spin.", "The remaining notes are on the crystal's structure and ground state.", "The crystal's relaxation began in space group Fm-3m with 10 atoms in the primitive cell, and didn't keep that symmetry.", "The magnetic order is undecided, since the lowest states are too close to rank with confidence. The spins lie 7.4 Å or more apart and hardly couple, so they would be paramagnetic at all but the lowest temperatures.", "The gap depends on the order: in r²SCAN+U+rVV10 and on the same k-points, another state, with opposed spins and no net moment, has a gap that is 0.11 eV wider."]}, "run_times": {"this_property": ["HSE06 single point with band energies (10 atoms, 3×3×3 k-mesh, bands at 5 k-points, spin-polarised): 32 s on 16 vCPUs (Intel Xeon)."]}}